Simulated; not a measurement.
{"material": "TaNi₂Ga on Ge(001)", "family": "metallic compounds on silicon and germanium", "design": {"semiconductor": "Ge", "face": "(001)", "contact": "TaNi2Ga"}, "name": "TaNi₂Ga on Ge(001)", "semiconductor": "Ge", "semiconductor_face": "(001)", "contact": "TaNi2Ga", "contact_structure": "relaxed from COD 1522471", "contact_space_group": "Fm-3m", "spin": "none, so any magnetic order is left out", "terminating_element": null, "segregated_element": null, "method": "Periodic cells of alternating semiconductor and contact, each with two interfaces and its own orientation of the contact, which takes the strain. The learned potential PET-MAD chose each cell's endings and arrangement. Our DFT code then relaxed all but the semiconductor's middle in r²SCAN (PAW, 480 eV). A barrier joins r²SCAN's Fermi level to the bulk's HSE06 band edges through the electrostatic potential in that middle, with spin–orbit coupling in the valence edge. It and the interface energy are means of the cell's two interfaces. The interface energy is against the bulk semiconductor and the strained contact, whose strain energy is the learned potential's, at the chemical potentials given, which are in the middle of any range that is left free, and against the pure element for any added atoms. That with no reservoir has each cell at the potentials that favour it least, of those that the two crystals allow. A relaxation has settled once its forces are under 0.12 eV/Å and the next step promises under 0.03 eV, or once they are under 0.35 eV/Å and two steps have gained under 0.03 eV.", "check_against_measurements": {"summary": "This method failed its comparison with measurements on such contacts. Against published barriers of 12 compound contacts on Si and Ge, half of them sputtered nitrides and most with one reading, it was 0.30 eV off (root mean square). The difference between two contacts was 0.36 eV off, which is worse than the 0.26 eV of predicting none, and had the right sign in only 7 of 18 pairs that differ by 0.2 eV or more. Three of the nitrides, including the worst miss, had an amorphous layer at the interface, which the calculation lacks, but it fails without them too. SiGe and interface energies are unchecked. So these values are this method's, and aren't known to be a real contact's.", "properties": {}}, "known_limit": "In the comparison with measurements, six of the seven contacts on Ge whose electron barriers were calculated under 0.35 eV measure 0.49 to 0.60 eV. So a low calculated electron barrier on Ge, or a high one for holes, is probably not a real contact's.", "notes": ["every interface is clean and at 0 K; the search lets the outer 3 to 4 Å of each crystal mix, which for a reactive metal can take up most or all of the contact, as that may be only 11 Å thick", "the search is short and can miss the lowest arrangement, and the barriers have no image lowering or band bending", "the k-mesh is shifted to leave out the zone's centre, so states at a band's very edge aren't sampled; a negative barrier means that the Fermi level lies in the band, and its size is rough", "VASP supplied the band edges' small steps from the k-mesh to the true extrema, and the spin–orbit shift"], "caution": "Some of these results are doubtful; see the notes after them.", "electron_barrier_eV": 0.44, "hole_barrier_eV": 0.21, "hse06_band_gap_eV": 0.65, "interface_energy_J_per_m2": 0.95, "interface_energy_with_no_reservoir_J_per_m2": 1.19, "values_are": "means over the cells", "cells_without_a_result": 0, "barrier_standard_error_eV": 0.08, "barrier_standard_error_is": "from these cells' scatter", "chemical_potentials_against_the_elements_eV": {"Ge": 0.0, "Ta": -0.49, "Ni": -0.25, "Ga": -0.49}, "cells": [{"contact_face": "(100)", "contact_strains_percent": [-4.2, -4.2], "area_angstrom2": 64.4, "formula": "Ga16Ge64Ni41Ta17", "electron_barrier_eV": 0.48, "hole_barrier_eV": 0.17, "interface_energy_J_per_m2": 0.77, "rough_electron_barriers_at_the_semiconductors_upper_and_lower_faces_from_the_field_in_its_middle_eV": [0.36, 0.6], "k_mesh": [4, 4, 1], "largest_force_eV_per_angstrom": 0.074, "relaxation_settled": true, "thickest_mixed_layer_angstrom": 0.0, "contact_atoms": 74, "contact_atoms_over_3.6_angstrom_from_the_semiconductors": 48, "structure_from_the_learned_potential": {"lattice_angstrom": [[8.027, 0.0, 0.0], [0.0, 8.027, 0.0], [-0.07, -2.049, 37.045]], "species": ["Ni", "Ni", "Ni", "Ni", "Ni", "Ni", "Ni", "Ni", "Ga", "Ga", "Ga", "Ga", "Ta", "Ta", "Ta", "Ta", "Ni", "Ni", "Ni", "Ni", "Ni", "Ni", "Ni", "Ni", "Ni", "Ge", "Ge", "Ge", "Ge", "Ge", "Ge", "Ge", "Ge", "Ge", "Ge", "Ge", "Ge", "Ge", "Ge", "Ge", "Ge", "Ge", "Ge", "Ge", "Ge", "Ge", "Ge", "Ge", "Ge", "Ge", "Ge", "Ge", "Ge", "Ge", "Ge", "Ge", "Ge", "Ge", "Ge", "Ge", "Ge", "Ge", "Ge", "Ge", "Ge", "Ge", "Ge", "Ge", "Ge", "Ge", "Ge", "Ge", "Ge", "Ge", "Ge", "Ge", "Ge", "Ge", "Ge", "Ge", "Ge", "Ge", "Ge", "Ge", "Ge", "Ge", "Ge", "Ge", "Ge", "Ta", "Ni", "Ni", "Ni", "Ni", "Ni", "Ni", "Ni", "Ni", "Ta", "Ta", "Ta", "Ta", "Ga", "Ga", "Ga", "Ga", "Ni", "Ni", "Ni", "Ni", "Ni", "Ni", "Ni", "Ni", "Ga", "Ga", "Ga", "Ga", "Ta", "Ta", "Ta", "Ta", "Ni", "Ni", "Ni", "Ni", "Ni", "Ni", "Ni", "Ni", "Ga", "Ga", "Ga", "Ga", "Ta", "Ta", "Ta", "Ta"], "cartesian_positions_angstrom": [[8.005, 6.11, -14.753], [8.029, 1.938, -14.757], [5.944, 4.016, -14.747], [2.108, 3.993, -14.746], [2.017, 8.058, -14.506], [6.021, 8.04, -14.5], [4.028, 2.021, -14.453], [4.043, 6.0, -14.46], [8.036, 4.023, -13.613], [8.035, 8.033, -13.138], [4.019, 8.026, -13.067], [4.021, 4.014, -13.038], [1.822, 2.216, -12.839], [6.219, 2.214, -12.84], [6.216, 5.828, -12.842], [1.829, 5.828, -12.857], [5.96, 8.033, -11.616], [2.078, 8.031, -11.624], [4.019, 6.12, -11.573], [4.019, 1.911, -11.57], [8.039, 4.013, -11.369], [8.03, 1.368, -11.121], [8.031, 6.667, -11.128], [5.406, 4.016, -11.014], [2.641, 4.016, -11.012], [2.051, 1.937, -10.07], [5.981, 1.936, -10.067], [2.049, 6.095, -10.077], [5.987, 6.096, -10.068], [5.981, 4.017, -8.59], [2.056, 4.019, -8.591], [2.033, 8.029, -8.512], [6.008, 8.03, -8.508], [8.032, 4.017, -7.201], [4.017, 4.018, -7.101], [8.035, 8.031, -7.104], [4.018, 0.003, -7.062], [4.014, 6.014, -5.668], [4.014, 2.019, -5.669], [0.001, 6.005, -5.707], [0.001, 2.029, -5.706], [6.02, 2.007, -4.257], [6.02, 6.02, -4.257], [2.007, 2.007, -4.257], [2.007, 6.02, -4.257], [6.02, 4.013, -2.838], [6.02, 8.027, -2.838], [2.007, 4.013, -2.838], [2.007, 8.027, -2.838], [0.0, 0.0, -1.419], [0.0, 4.013, -1.419], [4.013, 0.0, -1.419], [4.013, 4.013, -1.419], [0.0, 2.007, 0.0], [0.0, 6.02, 0.0], [4.013, 2.007, 0.0], [4.013, 6.02, 0.0], [2.007, 6.02, 1.419], [2.007, 2.007, 1.419], [6.02, 6.02, 1.419], [6.02, 2.007, 1.419], [2.007, 8.027, 2.838], [2.007, 4.013, 2.838], [6.02, 8.027, 2.838], [6.02, 4.013, 2.838], [4.013, 4.013, 4.257], [4.013, 0.0, 4.257], [8.027, 4.013, 4.257], [8.027, 0.0, 4.257], [4.018, 6.026, 5.684], [4.018, 2.0, 5.685], [8.013, 6.026, 5.686], [8.013, 2.0, 5.686], [2.002, 6.018, 7.092], [2.002, 2.001, 7.093], [6.013, 2.0, 7.136], [6.014, 6.019, 7.136], [2.003, 4.009, 8.493], [2.003, 8.021, 8.531], [6.011, 4.008, 8.551], [6.018, 8.022, 8.599], [0.017, 4.004, 9.934], [3.981, 4.004, 9.944], [0.024, 8.017, 10.014], [3.98, 8.015, 10.015], [0.032, 2.076, 11.496], [3.929, 2.07, 11.499], [3.931, 5.932, 11.504], [0.026, 5.926, 11.497], [5.981, 8.013, 12.329], [0.676, 8.014, 12.448], [3.264, 8.012, 12.453], [5.993, 2.618, 12.528], [5.992, 5.388, 12.534], [1.976, 5.895, 12.986], [1.976, 2.106, 12.991], [3.928, 4.003, 13.069], [0.032, 4.0, 13.069], [7.82, 1.795, 14.288], [4.154, 6.205, 14.298], [4.159, 1.795, 14.286], [7.821, 6.207, 14.285], [1.972, 8.012, 14.507], [1.982, 4.006, 14.498], [5.99, 4.0, 14.547], [5.986, 8.01, 14.954], [1.975, 1.986, 15.895], [1.956, 6.025, 15.911], [-0.028, 3.997, 15.924], [3.995, 3.975, 15.939], [6.022, 5.936, 16.172], [5.998, 2.058, 16.173], [3.909, 8.037, 16.18], [0.032, 8.014, 16.184], [3.943, 2.013, 17.634], [3.935, 5.959, 17.537], [8.019, 2.018, 17.644], [8.018, 5.969, 17.642], [5.984, 8.009, 17.742], [6.002, 3.995, 17.683], [1.968, 8.025, 17.682], [1.972, 3.995, 17.521], [5.926, 2.018, 19.232], [5.818, 5.983, 19.241], [1.972, 2.125, 19.229], [2.014, 5.95, 19.234], [8.024, 7.974, 19.242], [8.143, 4.006, 19.229], [3.953, 7.854, 19.242], [3.927, 4.037, 19.232], [1.99, 7.967, 20.838], [1.999, 4.023, 20.934], [5.928, 7.965, 20.829], [5.933, 4.013, 20.832], [3.958, 5.985, 20.943], [3.958, 1.961, 20.791], [7.957, 5.989, 20.781], [7.966, 1.978, 20.716]]}, "structure_relaxed_in_r2scan": {"lattice_angstrom": [[8.027, 0.0, 0.0], [0.0, 8.027, 0.0], [-0.028, -2.023, 37.105]], "species": ["Ni", "Ni", "Ni", "Ni", "Ni", "Ni", "Ni", "Ni", "Ga", "Ga", "Ga", "Ga", "Ta", "Ta", "Ta", "Ta", "Ni", "Ni", "Ni", "Ni", "Ni", "Ni", "Ni", "Ni", "Ni", "Ge", "Ge", "Ge", "Ge", "Ge", "Ge", "Ge", "Ge", "Ge", "Ge", "Ge", "Ge", "Ge", "Ge", "Ge", "Ge", "Ge", "Ge", "Ge", "Ge", "Ge", "Ge", "Ge", "Ge", "Ge", "Ge", "Ge", "Ge", "Ge", "Ge", "Ge", "Ge", "Ge", "Ge", "Ge", "Ge", "Ge", "Ge", "Ge", "Ge", "Ge", "Ge", "Ge", "Ge", "Ge", "Ge", "Ge", "Ge", "Ge", "Ge", "Ge", "Ge", "Ge", "Ge", "Ge", "Ge", "Ge", "Ge", "Ge", "Ge", "Ge", "Ge", "Ge", "Ge", "Ta", "Ni", "Ni", "Ni", "Ni", "Ni", "Ni", "Ni", "Ni", "Ta", "Ta", "Ta", "Ta", "Ga", "Ga", "Ga", "Ga", "Ni", "Ni", "Ni", "Ni", "Ni", "Ni", "Ni", "Ni", "Ga", "Ga", "Ga", "Ga", "Ta", "Ta", "Ta", "Ta", "Ni", "Ni", "Ni", "Ni", "Ni", "Ni", "Ni", "Ni", "Ga", "Ga", "Ga", "Ga", "Ta", "Ta", "Ta", "Ta"], "cartesian_positions_angstrom": [[7.994, 6.128, -14.774], [8.023, 1.918, -14.777], [5.92, 4.013, -14.774], [2.125, 3.989, -14.767], [2.023, 8.039, -14.538], [6.0, 8.048, -14.538], [4.033, 2.036, -14.479], [4.021, 5.987, -14.474], [8.032, 4.02, -13.664], [8.025, 8.032, -13.194], [4.013, 8.028, -13.112], [4.016, 4.012, -13.042], [1.792, 2.237, -12.849], [6.239, 2.236, -12.851], [6.236, 5.797, -12.851], [1.793, 5.796, -12.863], [5.988, 8.028, -11.722], [2.036, 8.027, -11.731], [4.011, 6.123, -11.64], [4.014, 1.904, -11.635], [8.021, 4.015, -11.398], [8.026, 1.317, -11.12], [8.026, 6.712, -11.122], [5.354, 4.015, -10.97], [2.664, 4.014, -10.973], [2.037, 1.909, -10.11], [5.991, 1.914, -10.108], [2.035, 6.116, -10.117], [5.989, 6.116, -10.111], [5.96, 4.013, -8.611], [2.07, 4.013, -8.612], [2.021, 8.024, -8.5], [6.002, 8.026, -8.499], [8.027, 4.014, -7.233], [4.014, 4.013, -7.109], [8.025, 8.027, -7.093], [4.012, -0.001, -7.056], [4.014, 6.007, -5.668], [4.013, 2.019, -5.668], [-0.0, 5.99, -5.714], [0.001, 2.037, -5.714], [6.02, 2.007, -4.257], [6.02, 6.02, -4.257], [2.007, 2.007, -4.257], [2.007, 6.02, -4.257], [6.02, 4.013, -2.838], [6.02, 8.027, -2.838], [2.007, 4.013, -2.838], [2.007, 8.027, -2.838], [0.0, 0.0, -1.419], [0.0, 4.013, -1.419], [4.013, 0.0, -1.419], [4.013, 4.013, -1.419], [0.0, 2.007, 0.0], [0.0, 6.02, 0.0], [4.013, 2.007, 0.0], [4.013, 6.02, 0.0], [2.007, 6.02, 1.419], [2.007, 2.007, 1.419], [6.02, 6.02, 1.419], [6.02, 2.007, 1.419], [2.007, 8.027, 2.838], [2.007, 4.013, 2.838], [6.02, 8.027, 2.838], [6.02, 4.013, 2.838], [4.013, 4.013, 4.257], [4.013, 0.0, 4.257], [8.027, 4.013, 4.257], [8.027, 0.0, 4.257], [4.029, 6.029, 5.687], [4.029, 1.995, 5.685], [8.011, 6.03, 5.687], [8.009, 1.995, 5.687], [2.006, 6.027, 7.082], [2.007, 1.994, 7.081], [6.017, 1.993, 7.152], [6.019, 6.033, 7.153], [2.003, 4.01, 8.462], [2.006, 8.023, 8.528], [6.013, 4.012, 8.53], [6.02, 8.026, 8.646], [0.022, 4.011, 9.9], [3.978, 4.01, 9.903], [0.061, 8.024, 10.044], [3.951, 8.024, 10.045], [0.033, 2.123, 11.525], [3.948, 2.124, 11.529], [3.951, 5.893, 11.532], [0.031, 5.892, 11.528], [5.995, 8.019, 12.325], [0.642, 8.018, 12.429], [3.325, 8.019, 12.427], [6.004, 2.651, 12.536], [6.004, 5.36, 12.536], [1.991, 5.926, 13.031], [1.988, 2.087, 13.03], [3.974, 4.006, 13.167], [0.007, 4.006, 13.164], [7.825, 1.799, 14.308], [4.172, 6.207, 14.32], [4.171, 1.8, 14.314], [7.828, 6.207, 14.311], [1.983, 8.019, 14.504], [1.99, 4.004, 14.526], [6.001, 4.001, 14.611], [5.996, 8.015, 14.943], [1.972, 1.985, 15.922], [1.973, 6.024, 15.921], [0.004, 3.995, 15.958], [3.973, 3.986, 15.964], [6.031, 5.927, 16.184], [6.014, 2.068, 16.195], [3.894, 8.036, 16.182], [0.058, 8.024, 16.195], [3.959, 2.027, 17.638], [3.957, 5.977, 17.577], [8.039, 2.029, 17.645], [8.04, 5.981, 17.645], [5.989, 8.006, 17.709], [6.0, 4.007, 17.703], [1.988, 8.015, 17.708], [1.985, 4.004, 17.589], [5.992, 1.988, 19.244], [5.938, 6.006, 19.243], [1.993, 2.028, 19.266], [2.02, 5.974, 19.258], [8.001, 8.021, 19.258], [8.037, 4.013, 19.28], [3.988, 7.961, 19.25], [3.954, 4.04, 19.265], [2.016, 7.979, 20.881], [2.012, 4.028, 20.94], [5.96, 7.985, 20.867], [5.951, 4.031, 20.878], [3.984, 6.004, 20.947], [3.987, 1.99, 20.804], [7.996, 6.009, 20.805], [8.006, 2.002, 20.767]]}}, {"contact_face": "(100)", "contact_strains_percent": [-4.2, -4.2], "area_angstrom2": 80.5, "formula": "Ga20Ge75Ni49Ta20", "electron_barrier_eV": 0.55, "hole_barrier_eV": 0.1, "interface_energy_J_per_m2": 0.96, "depth_of_the_deepest_atom_whose_bonding_differs_from_the_bulks_angstrom": 4.2, "k_mesh": [4, 4, 1], "largest_force_eV_per_angstrom": 0.124, "relaxation_settled": true, "thickest_mixed_layer_angstrom": 0.4, "contact_atoms": 89, "contact_atoms_over_3.6_angstrom_from_the_semiconductors": 54, "structure_from_the_learned_potential": {"lattice_angstrom": [[4.013, 8.027, 0.0], [-8.027, 4.013, 0.0], [2.942, -3.786, 34.494]], "species": ["Ni", "Ni", "Ni", "Ni", "Ni", "Ni", "Ni", "Ni", "Ni", "Ni", "Ga", "Ta", "Ga", "Ga", "Ga", "Ga", "Ta", "Ta", "Ta", "Ta", "Ni", "Ni", "Ni", "Ni", "Ni", "Ni", "Ge", "Ni", "Ni", "Ni", "Ge", "Ge", "Ge", "Ge", "Ge", "Ge", "Ge", "Ge", "Ge", "Ge", "Ge", "Ge", "Ge", "Ge", "Ge", "Ge", "Ge", "Ge", "Ge", "Ge", "Ge", "Ge", "Ge", "Ge", "Ge", "Ge", "Ge", "Ge", "Ge", "Ge", "Ge", "Ge", "Ge", "Ge", "Ge", "Ge", "Ge", "Ge", "Ge", "Ge", "Ge", "Ge", "Ge", "Ge", "Ge", "Ge", "Ge", "Ge", "Ge", "Ge", "Ge", "Ge", "Ge", "Ge", "Ge", "Ge", "Ge", "Ge", "Ge", "Ge", "Ge", "Ge", "Ge", "Ge", "Ge", "Ge", "Ge", "Ge", "Ge", "Ge", "Ge", "Ge", "Ge", "Ni", "Ni", "Ni", "Ni", "Ge", "Ni", "Ni", "Ni", "Ni", "Ni", "Ni", "Ta", "Ta", "Ta", "Ta", "Ga", "Ga", "Ga", "Ga", "Ta", "Ga", "Ni", "Ni", "Ni", "Ni", "Ni", "Ni", "Ni", "Ni", "Ni", "Ni", "Ga", "Ga", "Ga", "Ga", "Ga", "Ta", "Ta", "Ta", "Ta", "Ta", "Ni", "Ni", "Ni", "Ni", "Ni", "Ni", "Ni", "Ni", "Ni", "Ni", "Ga", "Ga", "Ga", "Ga", "Ga", "Ta", "Ta", "Ta", "Ta", "Ta"], "cartesian_positions_angstrom": [[-0.05, 3.345, -13.555], [-0.451, 0.496, -13.55], [0.627, 8.944, -13.55], [-3.018, 3.816, -13.546], [-5.587, 6.821, -13.266], [-2.359, 6.363, -13.152], [-5.134, 9.969, -13.214], [-1.888, 9.535, -13.137], [-5.776, 4.149, -13.204], [0.268, 6.158, -13.205], [-1.72, 2.161, -12.414], [-3.75, 8.179, -12.011], [-4.191, 5.377, -11.885], [1.395, 4.514, -11.856], [-3.368, 11.002, -11.795], [-0.847, 7.753, -11.759], [-1.38, 4.624, -11.579], [-4.158, 2.477, -11.546], [0.74, 1.761, -11.553], [1.944, 7.736, -11.555], [-5.696, 4.134, -10.459], [-4.957, 9.688, -10.446], [-5.347, 7.062, -10.434], [-2.647, 6.645, -10.412], [0.358, 6.104, -10.418], [-2.163, 9.334, -10.398], [-1.646, 1.989, -9.826], [0.267, 8.653, -9.654], [0.231, 3.582, -9.62], [3.944, 8.073, -9.599], [-3.44, 4.15, -9.526], [-1.292, 5.398, -8.855], [1.915, 7.096, -8.756], [-6.382, 5.672, -8.726], [-2.229, 10.835, -8.558], [2.247, 4.458, -8.532], [-2.08, 7.986, -8.491], [3.795, 7.96, -7.192], [-4.344, 3.932, -7.19], [0.053, 4.065, -7.172], [0.068, 8.071, -7.193], [-3.982, 8.014, -6.943], [0.036, 10.037, -5.691], [-4.035, 5.928, -5.692], [-4.012, 10.056, -5.634], [-0.036, 2.0, -5.747], [0.021, 6.063, -5.699], [2.007, 6.02, -4.257], [-2.007, 2.007, -4.257], [-2.007, 6.02, -4.257], [-2.007, 10.033, -4.257], [-6.02, 6.02, -4.257], [2.007, 8.027, -2.838], [-2.007, 4.013, -2.838], [-2.007, 8.027, -2.838], [-6.02, 4.013, -2.838], [-6.02, 8.027, -2.838], [-4.013, 8.027, -1.419], [0.0, 0.0, -1.419], [0.0, 4.013, -1.419], [0.0, 8.027, -1.419], [-4.013, 4.013, -1.419], [-4.013, 10.033, 0.0], [0.0, 2.007, 0.0], [0.0, 6.02, 0.0], [0.0, 10.033, 0.0], [-4.013, 6.02, 0.0], [-2.007, 6.02, 1.419], [-2.007, 10.033, 1.419], [-6.02, 6.02, 1.419], [2.007, 6.02, 1.419], [-2.007, 2.007, 1.419], [-2.007, 8.027, 2.838], [-6.02, 4.013, 2.838], [-6.02, 8.027, 2.838], [2.007, 8.027, 2.838], [-2.007, 4.013, 2.838], [0.0, 4.013, 4.257], [0.0, 8.027, 4.257], [-4.013, 4.013, 4.257], [-4.013, 8.027, 4.257], [0.0, 0.0, 4.257], [0.03, 6.031, 5.691], [-0.005, 10.032, 5.647], [-4.05, 6.008, 5.687], [-3.932, 10.047, 5.706], [-0.08, 1.991, 5.706], [-2.014, 6.013, 7.087], [2.076, 6.086, 7.096], [-6.091, 5.949, 7.098], [-1.907, 10.051, 7.16], [-2.112, 1.979, 7.156], [2.004, 4.01, 8.363], [-1.976, 7.992, 8.564], [-2.049, 4.033, 8.564], [-5.936, 4.007, 8.67], [1.897, 8.025, 8.671], [0.115, 4.313, 9.896], [-4.14, 7.713, 9.898], [-3.562, 10.596, 10.134], [-3.745, 5.012, 10.169], [-0.29, 7.011, 10.174], [-0.472, 1.42, 10.14], [-1.967, 3.46, 11.004], [-2.06, 8.566, 10.999], [-5.63, 3.93, 11.016], [1.595, 8.094, 11.021], [-4.022, 2.0, 11.302], [-2.022, 6.014, 11.746], [-4.462, 9.126, 11.807], [0.44, 2.894, 11.799], [0.78, 5.541, 11.814], [-4.804, 6.488, 11.817], [-0.01, -0.011, 11.917], [-0.369, 7.588, 12.943], [-3.664, 4.433, 12.938], [-2.456, 10.369, 12.934], [-1.578, 1.65, 12.938], [2.365, 6.848, 13.154], [-6.388, 5.174, 13.144], [-3.131, 7.616, 13.199], [-0.901, 4.409, 13.186], [2.0, 4.004, 13.39], [-4.021, 1.992, 13.851], [-0.002, -0.016, 14.577], [-2.018, 6.011, 14.624], [-4.201, 9.389, 14.58], [0.161, 2.624, 14.539], [0.62, 5.839, 14.54], [-4.636, 6.192, 14.564], [1.267, 8.36, 14.955], [-5.31, 3.65, 14.931], [-1.7, 8.813, 14.956], [-2.356, 3.231, 14.957], [2.008, 3.993, 16.225], [-0.421, 7.182, 16.313], [-2.836, 10.439, 16.462], [-1.208, 1.56, 16.389], [-3.598, 4.844, 16.357], [-6.499, 5.303, 16.25], [-0.7, 4.435, 16.25], [-3.293, 7.58, 16.32], [2.476, 6.712, 16.292], [-4.038, 2.018, 16.552], [0.37, 2.834, 17.957], [-1.927, 5.987, 17.91], [-4.522, 9.057, 18.019], [1.23, 8.262, 17.873], [-5.305, 3.829, 17.896], [-0.013, 0.107, 17.998], [-2.289, 3.347, 17.859], [-4.926, 6.418, 17.96], [0.847, 5.553, 17.927], [-1.58, 8.583, 17.966], [2.407, 6.82, 19.503], [-4.003, 1.947, 19.403], [-6.414, 5.217, 19.587], [-0.815, 4.392, 19.646], [-3.24, 7.55, 19.524], [1.912, 3.954, 19.639], [-0.335, 7.094, 19.605], [-2.793, 10.387, 19.345], [-1.274, 1.661, 19.558], [-3.568, 4.818, 19.526]]}, "structure_relaxed_in_r2scan": {"lattice_angstrom": [[4.013, 8.027, 0.0], [-8.027, 4.013, 0.0], [2.934, -3.783, 34.469]], "species": ["Ni", "Ni", "Ni", "Ni", "Ni", "Ni", "Ni", "Ni", "Ni", "Ni", "Ga", "Ta", "Ga", "Ga", "Ga", "Ga", "Ta", "Ta", "Ta", "Ta", "Ni", "Ni", "Ni", "Ni", "Ni", "Ni", "Ge", "Ni", "Ni", "Ni", "Ge", "Ge", "Ge", "Ge", "Ge", "Ge", "Ge", "Ge", "Ge", "Ge", "Ge", "Ge", "Ge", "Ge", "Ge", "Ge", "Ge", "Ge", "Ge", "Ge", "Ge", "Ge", "Ge", "Ge", "Ge", "Ge", "Ge", "Ge", "Ge", "Ge", "Ge", "Ge", "Ge", "Ge", "Ge", "Ge", "Ge", "Ge", "Ge", "Ge", "Ge", "Ge", "Ge", "Ge", "Ge", "Ge", "Ge", "Ge", "Ge", "Ge", "Ge", "Ge", "Ge", "Ge", "Ge", "Ge", "Ge", "Ge", "Ge", "Ge", "Ge", "Ge", "Ge", "Ge", "Ge", "Ge", "Ge", "Ge", "Ge", "Ge", "Ge", "Ge", "Ge", "Ni", "Ni", "Ni", "Ni", "Ge", "Ni", "Ni", "Ni", "Ni", "Ni", "Ni", "Ta", "Ta", "Ta", "Ta", "Ga", "Ga", "Ga", "Ga", "Ta", "Ga", "Ni", "Ni", "Ni", "Ni", "Ni", "Ni", "Ni", "Ni", "Ni", "Ni", "Ga", "Ga", "Ga", "Ga", "Ga", "Ta", "Ta", "Ta", "Ta", "Ta", "Ni", "Ni", "Ni", "Ni", "Ni", "Ni", "Ni", "Ni", "Ni", "Ni", "Ga", "Ga", "Ga", "Ga", "Ga", "Ta", "Ta", "Ta", "Ta", "Ta"], "cartesian_positions_angstrom": [[-0.063, 3.38, -13.566], [-0.477, 0.503, -13.551], [0.634, 8.946, -13.526], [-3.007, 3.832, -13.505], [-5.6, 6.823, -13.238], [-2.371, 6.355, -13.172], [-5.14, 10.028, -13.17], [-1.868, 9.555, -13.118], [-5.794, 4.169, -13.216], [0.251, 6.145, -13.231], [-1.721, 2.178, -12.412], [-3.747, 8.208, -12.033], [-4.193, 5.384, -11.909], [1.405, 4.54, -11.844], [-3.334, 11.024, -11.778], [-0.851, 7.724, -11.754], [-1.372, 4.659, -11.567], [-4.18, 2.44, -11.514], [0.757, 1.789, -11.559], [1.954, 7.733, -11.531], [-5.671, 4.21, -10.427], [-4.937, 9.702, -10.444], [-5.34, 7.07, -10.437], [-2.666, 6.643, -10.43], [0.372, 6.108, -10.358], [-2.168, 9.306, -10.358], [-1.667, 2.015, -9.932], [0.282, 8.642, -9.634], [0.205, 3.581, -9.577], [3.953, 8.103, -9.568], [-3.437, 4.166, -9.54], [-1.309, 5.392, -8.833], [1.925, 7.116, -8.724], [-6.432, 5.715, -8.71], [-2.247, 10.859, -8.582], [2.241, 4.504, -8.557], [-2.087, 7.91, -8.478], [3.77, 7.946, -7.153], [-4.359, 3.97, -7.192], [0.059, 4.05, -7.149], [0.044, 8.064, -7.171], [-4.011, 8.001, -6.959], [0.036, 10.045, -5.702], [-4.036, 5.939, -5.683], [-4.012, 10.031, -5.632], [-0.033, 1.985, -5.735], [0.027, 6.06, -5.699], [2.007, 6.02, -4.257], [-2.007, 2.007, -4.257], [-2.007, 6.02, -4.257], [-2.007, 10.033, -4.257], [-6.02, 6.02, -4.257], [2.007, 8.027, -2.838], [-2.007, 4.013, -2.838], [-2.007, 8.027, -2.838], [-6.02, 4.013, -2.838], [-6.02, 8.027, -2.838], [-4.013, 8.027, -1.419], [0.0, 0.0, -1.419], [0.0, 4.013, -1.419], [0.0, 8.027, -1.419], [-4.013, 4.013, -1.419], [-4.013, 10.033, 0.0], [0.0, 2.007, 0.0], [0.0, 6.02, 0.0], [0.0, 10.033, 0.0], [-4.013, 6.02, 0.0], [-2.007, 6.02, 1.419], [-2.007, 10.033, 1.419], [-6.02, 6.02, 1.419], [2.007, 6.02, 1.419], [-2.007, 2.007, 1.419], [-2.007, 8.027, 2.838], [-6.02, 4.013, 2.838], [-6.02, 8.027, 2.838], [2.007, 8.027, 2.838], [-2.007, 4.013, 2.838], [0.0, 4.013, 4.257], [0.0, 8.027, 4.257], [-4.013, 4.013, 4.257], [-4.013, 8.027, 4.257], [0.0, 0.0, 4.257], [0.028, 6.039, 5.683], [0.002, 10.033, 5.63], [-4.044, 5.999, 5.685], [-3.949, 10.045, 5.696], [-0.065, 1.993, 5.695], [-2.007, 6.016, 7.084], [2.066, 6.107, 7.097], [-6.084, 5.923, 7.098], [-1.911, 10.042, 7.133], [-2.1, 1.991, 7.135], [2.008, 4.009, 8.335], [-1.959, 7.986, 8.55], [-2.054, 4.045, 8.554], [-5.949, 3.962, 8.666], [1.931, 8.065, 8.664], [0.152, 4.305, 9.905], [-4.159, 7.715, 9.897], [-3.471, 10.558, 10.192], [-3.719, 5.016, 10.185], [-0.3, 7.016, 10.187], [-0.554, 1.484, 10.189], [-1.94, 3.488, 10.983], [-2.075, 8.55, 10.979], [-5.571, 3.866, 11.007], [1.559, 8.156, 11.007], [-4.013, 1.999, 11.365], [-2.013, 6.018, 11.734], [-4.494, 9.097, 11.804], [0.474, 2.926, 11.82], [0.803, 5.543, 11.821], [-4.822, 6.484, 11.819], [0.004, 0.01, 11.893], [-0.369, 7.58, 12.941], [-3.651, 4.446, 12.942], [-2.478, 10.355, 12.937], [-1.551, 1.677, 12.938], [2.389, 6.86, 13.148], [-6.393, 5.167, 13.159], [-3.147, 7.613, 13.2], [-0.877, 4.42, 13.204], [2.012, 4.009, 13.446], [-4.022, 1.996, 13.839], [0.006, -0.014, 14.587], [-2.011, 6.029, 14.62], [-4.184, 9.406, 14.57], [0.18, 2.618, 14.572], [0.619, 5.882, 14.536], [-4.63, 6.147, 14.544], [1.256, 8.362, 14.921], [-5.287, 3.641, 14.936], [-1.694, 8.811, 14.972], [-2.353, 3.236, 14.953], [2.007, 3.985, 16.273], [-0.409, 7.196, 16.339], [-2.838, 10.441, 16.444], [-1.202, 1.568, 16.371], [-3.605, 4.846, 16.359], [-6.48, 5.288, 16.289], [-0.704, 4.452, 16.246], [-3.313, 7.571, 16.298], [2.463, 6.714, 16.27], [-4.006, 2.0, 16.512], [0.346, 2.845, 17.947], [-1.952, 5.993, 17.878], [-4.499, 9.099, 18.026], [1.256, 8.292, 17.872], [-5.23, 3.735, 17.932], [-0.074, 0.051, 17.972], [-2.326, 3.346, 17.834], [-4.902, 6.428, 17.978], [0.866, 5.564, 17.912], [-1.609, 8.656, 17.938], [2.395, 6.827, 19.518], [-3.999, 1.953, 19.41], [-6.441, 5.217, 19.518], [-0.823, 4.396, 19.594], [-3.246, 7.569, 19.501], [1.904, 3.968, 19.62], [-0.36, 7.095, 19.582], [-2.825, 10.404, 19.364], [-1.271, 1.663, 19.542], [-3.542, 4.849, 19.54]]}}, {"contact_face": "(110)", "contact_strains_percent": [1.7, -4.2], "area_angstrom2": 96.6, "formula": "Ga28Ge96Ni56Ta28", "electron_barrier_eV": 0.2, "hole_barrier_eV": 0.45, "interface_energy_J_per_m2": 0.98, "k_mesh": [4, 2, 1], "largest_force_eV_per_angstrom": 0.108, "relaxation_settled": true, "thickest_mixed_layer_angstrom": 0.0, "contact_atoms": 112, "contact_atoms_over_3.6_angstrom_from_the_semiconductors": 84, "structure_from_the_learned_potential": {"lattice_angstrom": [[8.027, 0.0, 0.0], [0.0, 12.04, 0.0], [0.005, -5.833, 38.033]], "species": ["Ta", "Ta", "Ta", "Ta", "Ga", "Ga", "Ga", "Ga", "Ni", "Ni", "Ni", "Ni", "Ni", "Ni", "Ni", "Ni", "Ga", "Ga", "Ni", "Ni", "Ni", "Ni", "Ga", "Ga", "Ta", "Ta", "Ta", "Ta", "Ni", "Ni", "Ni", "Ni", "Ge", "Ge", "Ge", "Ge", "Ge", "Ge", "Ge", "Ge", "Ge", "Ge", "Ge", "Ge", "Ge", "Ge", "Ge", "Ge", "Ge", "Ge", "Ge", "Ge", "Ge", "Ge", "Ge", "Ge", "Ge", "Ge", "Ge", "Ge", "Ge", "Ge", "Ge", "Ge", "Ge", "Ge", "Ge", "Ge", "Ge", "Ge", "Ge", "Ge", "Ge", "Ge", "Ge", "Ge", "Ge", "Ge", "Ge", "Ge", "Ge", "Ge", "Ge", "Ge", "Ge", "Ge", "Ge", "Ge", "Ge", "Ge", "Ge", "Ge", "Ge", "Ge", "Ge", "Ge", "Ge", "Ge", "Ge", "Ge", "Ge", "Ge", "Ge", "Ge", "Ge", "Ge", "Ge", "Ge", "Ge", "Ge", "Ge", "Ge", "Ge", "Ge", "Ge", "Ge", "Ge", "Ge", "Ge", "Ge", "Ge", "Ge", "Ge", "Ge", "Ge", "Ge", "Ge", "Ge", "Ni", "Ni", "Ni", "Ni", "Ta", "Ta", "Ta", "Ta", "Ga", "Ga", "Ni", "Ni", "Ni", "Ni", "Ga", "Ga", "Ni", "Ni", "Ni", "Ni", "Ni", "Ni", "Ni", "Ni", "Ga", "Ga", "Ga", "Ga", "Ta", "Ta", "Ta", "Ta", "Ni", "Ni", "Ni", "Ni", "Ta", "Ta", "Ta", "Ta", "Ni", "Ni", "Ni", "Ni", "Ga", "Ga", "Ga", "Ga", "Ni", "Ni", "Ni", "Ni", "Ta", "Ta", "Ta", "Ta", "Ni", "Ni", "Ni", "Ni", "Ga", "Ga", "Ga", "Ga", "Ni", "Ni", "Ni", "Ni", "Ta", "Ta", "Ta", "Ta", "Ni", "Ni", "Ni", "Ni", "Ga", "Ga", "Ga", "Ga"], "cartesian_positions_angstrom": [[4.074, 8.008, -15.61], [7.979, 8.01, -15.61], [8.037, 2.094, -15.394], [4.015, 2.093, -15.402], [4.0, 11.151, -15.47], [4.008, 5.038, -15.407], [8.044, 5.029, -15.397], [8.045, 11.144, -15.475], [2.016, 3.692, -15.662], [2.013, 9.715, -15.517], [6.027, 6.382, -15.176], [2.008, 6.441, -15.328], [6.02, 9.746, -15.498], [6.024, 0.436, -15.655], [2.008, 0.46, -15.086], [6.024, 3.706, -15.084], [2.015, 2.253, -13.462], [6.026, 1.888, -13.468], [4.014, 6.678, -13.488], [8.044, 6.681, -13.487], [8.021, 9.468, -13.575], [4.035, 9.468, -13.576], [2.016, 8.086, -13.486], [6.028, 8.121, -13.425], [2.012, 5.059, -13.294], [6.026, 11.07, -13.388], [2.013, 10.917, -13.22], [6.028, 5.158, -13.068], [3.932, 0.668, -13.143], [7.945, 3.435, -13.057], [4.11, 3.437, -13.065], [8.123, 0.668, -13.14], [3.956, 5.379, -11.452], [8.099, 5.382, -11.45], [4.066, 10.815, -11.524], [7.99, 10.818, -11.522], [4.026, 2.001, -11.21], [8.031, 1.994, -11.206], [6.028, 5.847, -10.057], [6.03, 10.27, -10.068], [2.017, 10.243, -10.126], [2.015, 5.822, -9.976], [6.027, 1.996, -9.782], [2.016, 2.016, -9.79], [6.026, 8.055, -8.82], [2.014, 8.057, -8.813], [6.024, 4.005, -8.431], [2.012, 0.008, -8.447], [2.01, 3.978, -8.375], [6.023, 0.021, -8.394], [8.029, 8.04, -7.286], [4.02, 8.04, -7.285], [8.017, 4.03, -7.02], [4.03, 4.031, -7.02], [4.005, 12.02, -7.034], [8.042, 12.021, -7.035], [4.014, 2.003, -5.649], [4.015, 6.083, -5.702], [4.013, 9.982, -5.699], [0.0, 2.003, -5.649], [-0.0, 6.083, -5.702], [0.002, 9.982, -5.699], [6.02, 10.033, -4.257], [6.02, 2.007, -4.257], [6.02, 6.02, -4.257], [2.007, 10.033, -4.257], [2.007, 2.007, -4.257], [2.007, 6.02, -4.257], [6.02, 12.04, -2.838], [6.02, 4.013, -2.838], [6.02, 8.027, -2.838], [2.007, 12.04, -2.838], [2.007, 4.013, -2.838], [2.007, 8.027, -2.838], [0.0, 8.027, -1.419], [0.0, 0.0, -1.419], [0.0, 4.013, -1.419], [4.013, 8.027, -1.419], [4.013, 0.0, -1.419], [4.013, 4.013, -1.419], [0.0, 10.033, 0.0], [0.0, 2.007, 0.0], [0.0, 6.02, 0.0], [4.013, 10.033, 0.0], [4.013, 2.007, 0.0], [4.013, 6.02, 0.0], [2.007, 6.02, 1.419], [2.007, 10.033, 1.419], [2.007, 2.007, 1.419], [6.02, 6.02, 1.419], [6.02, 10.033, 1.419], [6.02, 2.007, 1.419], [2.007, 8.027, 2.838], [2.007, 12.04, 2.838], [2.007, 4.013, 2.838], [6.02, 8.027, 2.838], [6.02, 12.04, 2.838], [6.02, 4.013, 2.838], [4.013, 4.013, 4.257], [4.013, 8.027, 4.257], [4.013, 0.0, 4.257], [8.027, 4.013, 4.257], [8.027, 8.027, 4.257], [8.027, 0.0, 4.257], [4.02, 6.013, 5.624], [4.01, 10.038, 5.639], [4.017, 2.008, 5.812], [8.008, 6.013, 5.624], [8.022, 10.037, 5.638], [8.025, 2.008, 5.811], [6.012, 6.02, 7.024], [1.999, 6.045, 6.97], [2.002, 10.024, 7.025], [6.015, 10.0, 7.028], [6.021, 2.0, 7.357], [2.008, 2.006, 7.348], [2.003, 8.012, 8.367], [6.015, 8.003, 8.401], [2.002, 4.222, 8.598], [2.004, 11.868, 8.642], [6.014, 4.192, 8.668], [6.016, 11.852, 8.629], [0.014, 7.954, 9.803], [3.99, 7.955, 9.805], [8.075, 4.901, 10.012], [3.946, 4.895, 10.018], [8.01, 11.426, 10.073], [4.013, 11.429, 10.074], [3.968, 9.483, 11.604], [8.046, 9.481, 11.602], [3.993, 6.701, 11.783], [8.025, 6.703, 11.782], [6.011, 4.8, 11.638], [1.993, 4.914, 11.832], [6.01, 11.096, 11.884], [1.996, 11.089, 11.838], [6.008, 2.014, 12.014], [1.997, 2.064, 12.044], [8.018, 3.395, 12.03], [8.024, 0.642, 12.112], [3.997, 3.399, 12.042], [3.995, 0.641, 12.114], [6.008, 8.295, 12.009], [1.995, 8.188, 12.107], [6.01, 6.412, 13.443], [1.995, 6.488, 13.785], [1.997, 9.734, 14.105], [6.012, 9.805, 14.172], [6.006, 3.723, 13.969], [2.0, 3.77, 14.139], [6.012, 0.444, 13.956], [1.995, 0.422, 13.912], [3.995, 11.116, 14.048], [-0.0, 11.117, 14.048], [8.024, 5.146, 13.892], [3.995, 5.152, 13.899], [7.92, 8.059, 14.041], [4.103, 8.06, 14.041], [3.981, 2.073, 14.174], [8.042, 2.08, 14.166], [8.05, 9.665, 16.048], [7.915, 3.859, 16.019], [3.978, 9.659, 16.052], [4.121, 3.856, 16.026], [6.015, 5.536, 15.848], [6.011, 11.26, 16.265], [2.005, 5.296, 16.191], [2.005, 11.278, 16.202], [3.96, 6.899, 16.351], [3.976, 0.786, 16.403], [8.07, 6.898, 16.348], [8.049, 0.775, 16.377], [2.003, 2.35, 16.237], [2.0, 8.275, 16.091], [6.014, 2.177, 16.106], [6.016, 8.344, 16.24], [6.021, 6.657, 18.165], [6.018, 0.668, 18.387], [2.003, 6.961, 18.158], [2.011, 0.93, 18.269], [4.119, 2.465, 18.238], [4.12, 8.35, 18.372], [7.926, 2.461, 18.219], [7.918, 8.354, 18.367], [2.007, 3.837, 18.542], [2.002, 9.731, 18.442], [6.022, 4.074, 17.848], [6.019, 10.029, 18.606], [8.096, 11.264, 18.302], [8.103, 5.354, 18.334], [3.941, 11.258, 18.302], [3.942, 5.354, 18.341], [3.887, 3.801, 20.448], [3.968, 9.829, 20.491], [8.171, 3.771, 20.43], [8.097, 9.792, 20.497], [2.003, 11.44, 20.404], [2.007, 5.488, 20.484], [6.045, 11.448, 20.628], [6.04, 5.225, 20.281], [8.025, 0.928, 20.152], [7.915, 6.953, 20.509], [4.04, 0.891, 20.16], [4.152, 6.926, 20.508], [6.023, 8.463, 20.591], [6.023, 2.369, 20.378], [2.027, 8.257, 20.468], [2.028, 2.243, 20.492]]}, "structure_relaxed_in_r2scan": {"lattice_angstrom": [[8.027, 0.0, 0.0], [0.0, 12.04, 0.0], [0.003, -5.894, 37.945]], "species": ["Ta", "Ta", "Ta", "Ta", "Ga", "Ga", "Ga", "Ga", "Ni", "Ni", "Ni", "Ni", "Ni", "Ni", "Ni", "Ni", "Ga", "Ga", "Ni", "Ni", "Ni", "Ni", "Ga", "Ga", "Ta", "Ta", "Ta", "Ta", "Ni", "Ni", "Ni", "Ni", "Ge", "Ge", "Ge", "Ge", "Ge", "Ge", "Ge", "Ge", "Ge", "Ge", "Ge", "Ge", "Ge", "Ge", "Ge", "Ge", "Ge", "Ge", "Ge", "Ge", "Ge", "Ge", "Ge", "Ge", "Ge", "Ge", "Ge", "Ge", "Ge", "Ge", "Ge", "Ge", "Ge", "Ge", "Ge", "Ge", "Ge", "Ge", "Ge", "Ge", "Ge", "Ge", "Ge", "Ge", "Ge", "Ge", "Ge", "Ge", "Ge", "Ge", "Ge", "Ge", "Ge", "Ge", "Ge", "Ge", "Ge", "Ge", "Ge", "Ge", "Ge", "Ge", "Ge", "Ge", "Ge", "Ge", "Ge", "Ge", "Ge", "Ge", "Ge", "Ge", "Ge", "Ge", "Ge", "Ge", "Ge", "Ge", "Ge", "Ge", "Ge", "Ge", "Ge", "Ge", "Ge", "Ge", "Ge", "Ge", "Ge", "Ge", "Ge", "Ge", "Ge", "Ge", "Ge", "Ge", "Ni", "Ni", "Ni", "Ni", "Ta", "Ta", "Ta", "Ta", "Ga", "Ga", "Ni", "Ni", "Ni", "Ni", "Ga", "Ga", "Ni", "Ni", "Ni", "Ni", "Ni", "Ni", "Ni", "Ni", "Ga", "Ga", "Ga", "Ga", "Ta", "Ta", "Ta", "Ta", "Ni", "Ni", "Ni", "Ni", "Ta", "Ta", "Ta", "Ta", "Ni", "Ni", "Ni", "Ni", "Ga", "Ga", "Ga", "Ga", "Ni", "Ni", "Ni", "Ni", "Ta", "Ta", "Ta", "Ta", "Ni", "Ni", "Ni", "Ni", "Ga", "Ga", "Ga", "Ga", "Ni", "Ni", "Ni", "Ni", "Ta", "Ta", "Ta", "Ta", "Ni", "Ni", "Ni", "Ni", "Ga", "Ga", "Ga", "Ga"], "cartesian_positions_angstrom": [[4.009, 8.034, -15.583], [8.026, 8.035, -15.581], [8.023, 2.029, -15.381], [4.012, 2.033, -15.384], [4.013, 11.082, -15.462], [4.006, 5.01, -15.462], [8.029, 5.011, -15.463], [8.024, 11.087, -15.461], [2.004, 3.618, -15.529], [2.003, 9.674, -15.422], [6.018, 6.397, -15.342], [2.004, 6.401, -15.348], [6.02, 9.671, -15.393], [6.016, 0.423, -15.5], [2.008, 0.423, -15.502], [6.019, 3.639, -15.476], [2.006, 2.022, -13.481], [6.018, 2.017, -13.469], [4.009, 6.624, -13.538], [8.027, 6.622, -13.536], [8.023, 9.459, -13.549], [4.014, 9.46, -13.551], [2.006, 8.052, -13.471], [6.018, 8.048, -13.463], [2.005, 4.955, -13.313], [6.02, 11.101, -13.319], [2.003, 11.096, -13.323], [6.018, 4.967, -13.295], [4.011, 0.628, -13.011], [8.024, 3.397, -12.991], [4.013, 3.398, -12.99], [8.026, 0.631, -13.006], [3.999, 5.361, -11.494], [8.038, 5.359, -11.493], [4.013, 10.722, -11.5], [8.024, 10.723, -11.498], [4.015, 2.001, -11.164], [8.023, 2.005, -11.161], [6.018, 5.822, -10.075], [6.018, 10.234, -10.068], [2.005, 10.235, -10.073], [2.005, 5.828, -10.05], [6.018, 2.005, -9.761], [2.007, 2.006, -9.766], [6.019, 8.025, -8.801], [2.006, 8.033, -8.794], [6.019, 4.011, -8.416], [2.006, 0.006, -8.415], [2.007, 4.005, -8.409], [6.019, 0.004, -8.41], [8.025, 8.034, -7.277], [4.014, 8.034, -7.277], [8.025, 4.034, -7.029], [4.014, 4.034, -7.028], [4.012, 12.015, -7.031], [8.027, 12.015, -7.031], [4.014, 2.004, -5.654], [4.013, 6.077, -5.703], [4.014, 9.98, -5.697], [-0.001, 2.004, -5.654], [-0.0, 6.077, -5.704], [-0.001, 9.98, -5.697], [6.02, 10.033, -4.257], [6.02, 2.007, -4.257], [6.02, 6.02, -4.257], [2.007, 10.033, -4.257], [2.007, 2.007, -4.257], [2.007, 6.02, -4.257], [6.02, 12.04, -2.838], [6.02, 4.013, -2.838], [6.02, 8.027, -2.838], [2.007, 12.04, -2.838], [2.007, 4.013, -2.838], [2.007, 8.027, -2.838], [0.0, 8.027, -1.419], [0.0, 0.0, -1.419], [0.0, 4.013, -1.419], [4.013, 8.027, -1.419], [4.013, 0.0, -1.419], [4.013, 4.013, -1.419], [0.0, 10.033, 0.0], [0.0, 2.007, 0.0], [0.0, 6.02, 0.0], [4.013, 10.033, 0.0], [4.013, 2.007, 0.0], [4.013, 6.02, 0.0], [2.007, 6.02, 1.419], [2.007, 10.033, 1.419], [2.007, 2.007, 1.419], [6.02, 6.02, 1.419], [6.02, 10.033, 1.419], [6.02, 2.007, 1.419], [2.007, 8.027, 2.838], [2.007, 12.04, 2.838], [2.007, 4.013, 2.838], [6.02, 8.027, 2.838], [6.02, 12.04, 2.838], [6.02, 4.013, 2.838], [4.013, 4.013, 4.257], [4.013, 8.027, 4.257], [4.013, 0.0, 4.257], [8.027, 4.013, 4.257], [8.027, 8.027, 4.257], [8.027, 0.0, 4.257], [4.015, 6.01, 5.625], [4.013, 10.041, 5.642], [4.013, 2.013, 5.797], [8.025, 6.01, 5.625], [8.028, 10.041, 5.642], [8.027, 2.013, 5.797], [6.02, 6.026, 7.002], [2.006, 6.026, 6.997], [2.007, 10.033, 7.031], [6.02, 10.03, 7.027], [6.02, 2.024, 7.325], [2.006, 2.021, 7.328], [2.007, 8.012, 8.368], [6.021, 8.014, 8.372], [2.006, 4.214, 8.651], [2.007, 11.887, 8.639], [6.02, 4.213, 8.657], [6.02, 11.89, 8.626], [0.003, 7.972, 9.783], [4.012, 7.972, 9.782], [8.029, 4.922, 10.019], [4.011, 4.921, 10.017], [8.019, 11.431, 10.054], [4.021, 11.431, 10.054], [4.011, 9.494, 11.507], [8.026, 9.494, 11.508], [4.012, 6.714, 11.759], [8.025, 6.713, 11.759], [6.018, 4.906, 11.791], [2.007, 4.901, 11.791], [6.019, 11.054, 11.892], [2.006, 11.059, 11.87], [6.02, 2.042, 12.0], [2.006, 2.051, 11.996], [8.023, 3.433, 12.012], [8.025, 0.652, 12.102], [4.015, 3.43, 12.008], [4.014, 0.652, 12.102], [6.019, 8.235, 12.02], [2.006, 8.234, 12.014], [6.018, 6.472, 13.663], [2.005, 6.47, 13.662], [2.005, 9.721, 14.1], [6.018, 9.716, 14.113], [6.02, 3.724, 14.038], [2.005, 3.718, 14.04], [6.019, 0.464, 13.964], [2.006, 0.459, 13.926], [4.013, 11.111, 14.037], [-0.002, 11.111, 14.036], [8.027, 5.153, 13.994], [4.011, 5.152, 13.991], [8.028, 8.116, 13.972], [4.008, 8.116, 13.973], [4.013, 2.113, 14.118], [8.024, 2.113, 14.119], [8.022, 9.589, 16.09], [8.032, 3.687, 16.184], [4.014, 9.589, 16.094], [4.004, 3.681, 16.184], [6.016, 5.236, 16.077], [6.018, 11.159, 16.175], [2.008, 5.243, 16.072], [2.005, 11.17, 16.159], [4.014, 6.76, 16.175], [4.018, 0.648, 16.214], [8.023, 6.755, 16.173], [8.015, 0.648, 16.211], [2.004, 2.144, 16.128], [2.004, 8.167, 16.099], [6.018, 2.16, 16.137], [6.019, 8.155, 16.105], [6.021, 6.661, 18.268], [6.02, 0.622, 18.264], [2.004, 6.652, 18.231], [2.007, 0.618, 18.249], [4.013, 2.182, 18.233], [4.01, 8.182, 18.268], [8.025, 2.183, 18.229], [8.027, 8.184, 18.267], [2.007, 3.738, 18.144], [2.006, 9.7, 18.271], [6.019, 3.751, 18.171], [6.019, 9.694, 18.297], [8.024, 11.144, 18.261], [8.027, 5.206, 18.25], [4.014, 11.143, 18.26], [4.011, 5.208, 18.248], [4.005, 3.671, 20.297], [4.008, 9.619, 20.441], [8.028, 3.662, 20.302], [8.028, 9.608, 20.448], [2.002, 11.198, 20.356], [2.003, 5.175, 20.34], [6.022, 11.199, 20.374], [6.021, 5.163, 20.348], [8.027, 0.686, 20.268], [8.016, 6.744, 20.435], [4.011, 0.673, 20.27], [4.02, 6.735, 20.442], [6.016, 8.19, 20.411], [6.017, 2.172, 20.351], [2.007, 8.163, 20.387], [2.007, 2.168, 20.338]]}}, {"contact_face": "(110)", "contact_strains_percent": [1.7, -4.2], "area_angstrom2": 96.6, "formula": "Ga28Ge108Ni56Ta27", "electron_barrier_eV": 0.52, "hole_barrier_eV": 0.13, "interface_energy_J_per_m2": 1.1, "k_mesh": [6, 2, 1], "largest_force_eV_per_angstrom": 0.11, "relaxation_settled": true, "thickest_mixed_layer_angstrom": 0.0, "contact_atoms": 111, "contact_atoms_over_3.6_angstrom_from_the_semiconductors": 79, "structure_from_the_learned_potential": {"lattice_angstrom": [[4.013, 4.013, 0.0], [-12.04, 12.04, 0.0], [3.375, -0.524, 40.952]], "species": ["Ta", "Ta", "Ga", "Ga", "Ni", "Ta", "Ga", "Ni", "Ta", "Ga", "Ni", "Ni", "Ni", "Ni", "Ni", "Ni", "Ga", "Ni", "Ni", "Ni", "Ni", "Ni", "Ni", "Ga", "Ga", "Ni", "Ni", "Ga", "Ta", "Ta", "Ta", "Ta", "Ge", "Ge", "Ge", "Ge", "Ge", "Ge", "Ge", "Ge", "Ge", "Ge", "Ge", "Ge", "Ge", "Ge", "Ge", "Ge", "Ge", "Ge", "Ge", "Ge", "Ge", "Ge", "Ge", "Ge", "Ge", "Ge", "Ge", "Ge", "Ge", "Ge", "Ge", "Ge", "Ge", "Ge", "Ge", "Ge", "Ge", "Ge", "Ge", "Ge", "Ge", "Ge", "Ge", "Ge", "Ge", "Ge", "Ge", "Ge", "Ge", "Ge", "Ge", "Ge", "Ge", "Ge", "Ge", "Ge", "Ge", "Ge", "Ge", "Ge", "Ge", "Ge", "Ge", "Ge", "Ge", "Ge", "Ge", "Ge", "Ge", "Ge", "Ge", "Ge", "Ge", "Ge", "Ge", "Ge", "Ge", "Ge", "Ge", "Ge", "Ge", "Ge", "Ge", "Ge", "Ge", "Ge", "Ge", "Ge", "Ge", "Ge", "Ge", "Ge", "Ge", "Ge", "Ge", "Ge", "Ge", "Ge", "Ge", "Ge", "Ge", "Ge", "Ge", "Ge", "Ge", "Ge", "Ge", "Ge", "Ta", "Ni", "Ta", "Ni", "Ta", "Ni", "Ga", "Ni", "Ga", "Ni", "Ga", "Ni", "Ni", "Ni", "Ga", "Ni", "Ni", "Ni", "Ta", "Ta", "Ni", "Ni", "Ga", "Ni", "Ni", "Ni", "Ta", "Ga", "Ga", "Ta", "Ga", "Ta", "Ta", "Ta", "Ta", "Ni", "Ni", "Ni", "Ni", "Ga", "Ga", "Ga", "Ga", "Ni", "Ni", "Ni", "Ni", "Ta", "Ta", "Ta", "Ta", "Ni", "Ni", "Ni", "Ni", "Ga", "Ga", "Ga", "Ga", "Ni", "Ni", "Ni", "Ni", "Ta", "Ta", "Ta", "Ta", "Ni", "Ni", "Ni", "Ni", "Ga", "Ga", "Ga", "Ga", "Ni", "Ni", "Ni", "Ni"], "cartesian_positions_angstrom": [[-4.628, 10.67, -17.314], [-7.52, 13.667, -17.303], [-9.564, 11.689, -17.314], [-6.595, 8.632, -17.309], [-1.071, 5.101, -17.209], [1.464, 4.66, -16.912], [-0.545, 2.662, -16.888], [-3.029, 3.182, -17.199], [-1.558, 7.629, -16.847], [-3.563, 5.625, -16.855], [-6.05, 6.174, -17.161], [1.921, 2.099, -17.14], [-4.105, 8.101, -17.113], [0.014, 0.19, -17.085], [-8.995, 9.21, -16.931], [-7.167, 11.109, -16.913], [-0.047, 6.14, -15.013], [-5.643, 9.654, -15.273], [-8.558, 12.644, -15.24], [-3.613, 11.675, -15.24], [-1.533, 1.637, -14.873], [-10.49, 10.678, -15.265], [-2.609, 6.695, -14.756], [-3.141, 9.228, -15.063], [3.033, 3.078, -15.052], [0.51, 3.587, -14.805], [-0.614, 8.714, -14.748], [-6.078, 12.176, -14.926], [-2.062, 4.157, -14.861], [-5.133, 7.184, -14.933], [0.998, 1.113, -14.898], [-8.063, 10.142, -14.634], [-9.073, 12.251, -13.005], [-7.058, 7.855, -12.997], [-0.473, 3.988, -12.69], [-3.562, 4.06, -12.665], [-11.81, 12.126, -12.644], [-4.144, 7.895, -12.662], [-8.008, 10.04, -11.819], [0.004, 6.022, -11.33], [-3.894, 10.047, -11.476], [-8.124, 14.011, -11.46], [-0.087, 2.062, -11.208], [-3.918, 5.971, -11.165], [-5.981, 13.956, -10.189], [-6.032, 10.132, -10.192], [1.938, 5.979, -9.823], [-1.921, 6.072, -9.807], [2.0, 2.079, -9.911], [-2.0, 9.99, -9.899], [-10.012, 11.98, -8.666], [-6.037, 8.107, -8.654], [-6.012, 12.044, -8.63], [-1.998, 4.016, -8.458], [2.01, 4.0, -8.412], [-2.001, 8.061, -8.408], [-8.024, 12.024, -7.184], [-8.025, 8.052, -7.176], [-11.971, 12.003, -7.119], [-4.075, 8.072, -7.116], [-3.997, 4.045, -7.034], [-0.005, 3.989, -7.031], [-8.026, 10.04, -5.71], [-8.021, 14.011, -5.7], [-4.022, 6.071, -5.667], [-4.016, 10.075, -5.698], [0.011, 1.961, -5.666], [0.001, 6.024, -5.657], [-2.007, 10.033, -4.257], [-6.02, 10.033, -4.257], [2.007, 6.02, -4.257], [-2.007, 6.02, -4.257], [-6.02, 14.047, -4.257], [2.007, 2.007, -4.257], [-6.02, 8.027, -2.838], [-6.02, 12.04, -2.838], [-2.007, 4.013, -2.838], [-2.007, 8.027, -2.838], [-10.033, 12.04, -2.838], [2.007, 4.013, -2.838], [0.0, 8.027, -1.419], [-4.013, 8.027, -1.419], [4.013, 4.013, -1.419], [0.0, 4.013, -1.419], [-4.013, 12.04, -1.419], [-8.027, 12.04, -1.419], [-4.013, 6.02, 0.0], [-4.013, 10.033, 0.0], [0.0, 2.007, 0.0], [0.0, 6.02, 0.0], [-8.027, 10.033, 0.0], [-8.027, 14.047, 0.0], [2.007, 6.02, 1.419], [-2.007, 6.02, 1.419], [-6.02, 14.047, 1.419], [2.007, 2.007, 1.419], [-2.007, 10.033, 1.419], [-6.02, 10.033, 1.419], [-2.007, 4.013, 2.838], [-2.007, 8.027, 2.838], [-10.033, 12.04, 2.838], [2.007, 4.013, 2.838], [-6.02, 8.027, 2.838], [-6.02, 12.04, 2.838], [4.013, 4.013, 4.257], [0.0, 4.013, 4.257], [-4.013, 12.04, 4.257], [-8.027, 12.04, 4.257], [0.0, 8.027, 4.257], [-4.013, 8.027, 4.257], [0.03, 2.005, 5.654], [-0.047, 6.034, 5.665], [-7.997, 10.019, 5.682], [-8.011, 14.04, 5.677], [-4.047, 6.022, 5.706], [-4.031, 10.038, 5.721], [-2.011, 2.071, 6.996], [-5.99, 13.98, 7.082], [-10.014, 14.013, 7.103], [-2.04, 6.055, 7.135], [-6.044, 6.029, 7.177], [-6.042, 10.031, 7.188], [2.011, 4.089, 8.362], [-9.969, 11.94, 8.508], [-2.032, 4.007, 8.498], [-2.052, 8.035, 8.623], [-6.088, 12.06, 8.622], [-6.028, 8.026, 8.644], [-8.042, 15.93, 9.754], [0.049, 3.988, 9.811], [0.007, 7.947, 9.968], [-4.075, 11.985, 10.03], [-8.078, 12.054, 10.144], [-4.045, 8.081, 10.16], [0.485, 1.878, 11.025], [-8.899, 14.216, 11.328], [-0.235, 5.855, 11.343], [-4.058, 5.912, 11.492], [-7.967, 9.9, 11.631], [-4.182, 10.139, 11.746], [1.217, 3.554, 12.947], [-4.264, 7.978, 12.743], [-7.72, 12.299, 12.972], [-2.002, 9.217, 12.785], [-1.961, 6.607, 13.139], [-5.208, 12.22, 12.872], [-0.802, 1.564, 13.224], [-6.139, 9.93, 13.026], [-10.004, 10.665, 13.138], [-10.186, 13.116, 13.423], [-6.641, 7.616, 13.15], [-8.363, 14.947, 13.473], [-1.141, 4.187, 13.547], [0.722, 5.955, 13.494], [-3.574, 4.312, 13.372], [0.359, 2.608, 15.119], [2.214, 4.463, 15.119], [-6.798, 13.549, 15.179], [-8.142, 9.274, 14.839], [-5.055, 6.17, 14.872], [-8.731, 11.698, 15.231], [-3.561, 10.79, 15.319], [-3.207, 8.296, 14.989], [-0.777, 7.537, 15.312], [-2.612, 5.602, 15.352], [-5.651, 8.65, 15.25], [-11.274, 12.1, 15.431], [-6.082, 11.158, 15.079], [-9.259, 14.102, 15.535], [-2.174, 3.042, 15.505], [-0.184, 5.097, 15.581], [-7.666, 12.628, 17.386], [1.318, 3.596, 17.396], [-1.706, 6.662, 17.464], [-4.641, 9.705, 17.348], [-2.108, 9.214, 16.991], [-5.095, 12.26, 16.986], [-8.159, 15.151, 17.72], [0.832, 6.156, 17.743], [-6.636, 7.69, 17.329], [-9.704, 10.632, 17.328], [-0.674, 1.579, 17.381], [-3.704, 4.627, 17.385], [-7.195, 10.123, 17.063], [-10.209, 13.075, 17.693], [-1.244, 4.114, 17.723], [-4.192, 7.172, 17.034], [-11.222, 12.148, 19.822], [-2.189, 3.097, 19.848], [-5.226, 6.165, 19.258], [-8.172, 9.112, 19.254], [-5.655, 8.69, 19.612], [-8.73, 11.6, 19.515], [0.288, 2.585, 19.447], [-2.747, 5.588, 19.562], [-6.189, 11.153, 19.32], [-9.206, 14.132, 19.734], [-0.208, 5.126, 19.757], [-3.2, 8.147, 19.332], [-6.643, 13.674, 19.528], [2.343, 4.63, 19.448], [-0.657, 7.701, 19.565], [-3.723, 10.621, 19.632], [1.311, 3.626, 21.634], [-1.715, 6.655, 21.66], [-4.698, 9.653, 21.76], [-7.677, 12.624, 21.646], [-5.146, 12.201, 21.385], [-8.234, 15.092, 21.986], [0.762, 6.117, 22.035], [-2.168, 9.178, 21.375], [-9.712, 10.658, 21.742], [-0.676, 1.606, 21.748], [-3.708, 4.623, 21.742], [-6.698, 7.644, 21.696], [-10.141, 13.2, 22.0], [-1.198, 4.168, 22.027], [-4.242, 7.11, 21.387], [-7.239, 10.109, 21.374]]}, "structure_relaxed_in_r2scan": {"lattice_angstrom": [[4.013, 4.013, 0.0], [-12.04, 12.04, 0.0], [3.359, -0.449, 40.857]], "species": ["Ta", "Ta", "Ga", "Ga", "Ni", "Ta", "Ga", "Ni", "Ta", "Ga", "Ni", "Ni", "Ni", "Ni", "Ni", "Ni", "Ga", "Ni", "Ni", "Ni", "Ni", "Ni", "Ni", "Ga", "Ga", "Ni", "Ni", "Ga", "Ta", "Ta", "Ta", "Ta", "Ge", "Ge", "Ge", "Ge", "Ge", "Ge", "Ge", "Ge", "Ge", "Ge", "Ge", "Ge", "Ge", "Ge", "Ge", "Ge", "Ge", "Ge", "Ge", "Ge", "Ge", "Ge", "Ge", "Ge", "Ge", "Ge", "Ge", "Ge", "Ge", "Ge", "Ge", "Ge", "Ge", "Ge", "Ge", "Ge", "Ge", "Ge", "Ge", "Ge", "Ge", "Ge", "Ge", "Ge", "Ge", "Ge", "Ge", "Ge", "Ge", "Ge", "Ge", "Ge", "Ge", "Ge", "Ge", "Ge", "Ge", "Ge", "Ge", "Ge", "Ge", "Ge", "Ge", "Ge", "Ge", "Ge", "Ge", "Ge", "Ge", "Ge", "Ge", "Ge", "Ge", "Ge", "Ge", "Ge", "Ge", "Ge", "Ge", "Ge", "Ge", "Ge", "Ge", "Ge", "Ge", "Ge", "Ge", "Ge", "Ge", "Ge", "Ge", "Ge", "Ge", "Ge", "Ge", "Ge", "Ge", "Ge", "Ge", "Ge", "Ge", "Ge", "Ge", "Ge", "Ge", "Ge", "Ge", "Ge", "Ta", "Ni", "Ta", "Ni", "Ta", "Ni", "Ga", "Ni", "Ga", "Ni", "Ga", "Ni", "Ni", "Ni", "Ga", "Ni", "Ni", "Ni", "Ta", "Ta", "Ni", "Ni", "Ga", "Ni", "Ni", "Ni", "Ta", "Ga", "Ga", "Ta", "Ga", "Ta", "Ta", "Ta", "Ta", "Ni", "Ni", "Ni", "Ni", "Ga", "Ga", "Ga", "Ga", "Ni", "Ni", "Ni", "Ni", "Ta", "Ta", "Ta", "Ta", "Ni", "Ni", "Ni", "Ni", "Ga", "Ga", "Ga", "Ga", "Ni", "Ni", "Ni", "Ni", "Ta", "Ta", "Ta", "Ta", "Ni", "Ni", "Ni", "Ni", "Ga", "Ga", "Ga", "Ga", "Ni", "Ni", "Ni", "Ni"], "cartesian_positions_angstrom": [[-4.607, 10.597, -17.192], [-7.478, 13.58, -17.182], [-9.522, 11.599, -17.216], [-6.58, 8.563, -17.216], [-1.016, 5.055, -17.135], [1.512, 4.562, -16.973], [-0.493, 2.566, -17.012], [-3.044, 3.066, -17.113], [-1.56, 7.566, -16.926], [-3.562, 5.558, -16.958], [-6.088, 6.1, -17.02], [2.027, 2.01, -17.006], [-4.089, 8.084, -16.964], [0.034, 0.046, -16.95], [-8.979, 9.126, -16.822], [-7.127, 11.034, -16.822], [-0.019, 6.063, -14.99], [-5.617, 9.544, -15.18], [-8.545, 12.582, -15.126], [-3.552, 11.584, -15.124], [-1.495, 1.573, -14.983], [-10.472, 10.62, -15.17], [-2.566, 6.569, -14.897], [-3.061, 9.096, -14.874], [3.011, 3.046, -14.869], [0.49, 3.525, -14.825], [-0.527, 8.606, -14.79], [-6.046, 12.086, -14.831], [-2.021, 4.067, -14.933], [-5.084, 7.074, -14.858], [1.018, 1.057, -14.838], [-8.042, 10.07, -14.618], [-9.036, 12.158, -12.881], [-7.041, 7.93, -12.871], [-0.539, 3.946, -12.69], [-3.469, 4.081, -12.678], [-11.634, 12.02, -12.543], [-4.413, 8.03, -12.536], [-8.027, 10.041, -11.679], [0.003, 6.018, -11.375], [-3.946, 10.129, -11.373], [-8.098, 13.946, -11.371], [-0.076, 2.01, -11.212], [-3.939, 6.01, -11.196], [-5.987, 13.931, -10.07], [-6.053, 10.161, -10.068], [1.934, 5.954, -9.842], [-1.93, 6.085, -9.84], [1.99, 2.062, -9.885], [-1.997, 9.984, -9.88], [-10.025, 11.984, -8.616], [-6.028, 8.09, -8.618], [-6.014, 12.047, -8.513], [-2.006, 4.013, -8.498], [1.995, 3.995, -8.406], [-1.997, 8.046, -8.407], [-8.043, 12.035, -7.132], [-8.004, 8.04, -7.127], [-11.995, 12.012, -7.104], [-4.06, 8.056, -7.1], [-3.993, 4.035, -7.048], [-0.022, 3.991, -7.048], [-8.027, 10.039, -5.692], [-8.028, 14.028, -5.683], [-4.019, 6.05, -5.664], [-4.011, 10.056, -5.682], [0.006, 1.976, -5.664], [-0.0, 6.02, -5.661], [-2.007, 10.033, -4.257], [-6.02, 10.033, -4.257], [2.007, 6.02, -4.257], [-2.007, 6.02, -4.257], [-6.02, 14.047, -4.257], [2.007, 2.007, -4.257], [-6.02, 8.027, -2.838], [-6.02, 12.04, -2.838], [-2.007, 4.013, -2.838], [-2.007, 8.027, -2.838], [-10.033, 12.04, -2.838], [2.007, 4.013, -2.838], [0.0, 8.027, -1.419], [-4.013, 8.027, -1.419], [4.013, 4.013, -1.419], [0.0, 4.013, -1.419], [-4.013, 12.04, -1.419], [-8.027, 12.04, -1.419], [-4.013, 6.02, 0.0], [-4.013, 10.033, 0.0], [0.0, 2.007, 0.0], [0.0, 6.02, 0.0], [-8.027, 10.033, 0.0], [-8.027, 14.047, 0.0], [2.007, 6.02, 1.419], [-2.007, 6.02, 1.419], [-6.02, 14.047, 1.419], [2.007, 2.007, 1.419], [-2.007, 10.033, 1.419], [-6.02, 10.033, 1.419], [-2.007, 4.013, 2.838], [-2.007, 8.027, 2.838], [-10.033, 12.04, 2.838], [2.007, 4.013, 2.838], [-6.02, 8.027, 2.838], [-6.02, 12.04, 2.838], [4.013, 4.013, 4.257], [0.0, 4.013, 4.257], [-4.013, 12.04, 4.257], [-8.027, 12.04, 4.257], [0.0, 8.027, 4.257], [-4.013, 8.027, 4.257], [0.037, 2.004, 5.655], [-0.039, 6.031, 5.65], [-7.996, 10.02, 5.676], [-8.014, 14.041, 5.673], [-4.045, 6.023, 5.686], [-4.023, 10.041, 5.709], [-2.011, 2.057, 6.978], [-5.99, 13.994, 7.066], [-10.008, 14.005, 7.11], [-2.037, 6.062, 7.097], [-6.035, 6.042, 7.153], [-6.03, 10.036, 7.162], [2.018, 4.088, 8.358], [-9.968, 11.931, 8.525], [-2.039, 4.018, 8.436], [-2.041, 8.04, 8.578], [-6.068, 12.063, 8.59], [-6.016, 8.038, 8.62], [-8.053, 15.952, 9.783], [0.025, 4.015, 9.751], [0.008, 7.948, 9.909], [-4.055, 12.002, 9.998], [-8.053, 12.035, 10.139], [-4.01, 8.128, 10.102], [0.52, 1.944, 10.979], [-8.933, 14.169, 11.285], [-0.297, 5.878, 11.285], [-3.961, 5.899, 11.45], [-7.885, 9.866, 11.68], [-4.145, 10.156, 11.716], [1.247, 3.529, 13.013], [-4.208, 7.936, 12.647], [-7.682, 12.302, 13.01], [-1.972, 9.256, 12.722], [-1.92, 6.615, 13.136], [-5.149, 12.2, 12.849], [-0.772, 1.561, 13.189], [-6.058, 9.921, 13.06], [-9.961, 10.62, 13.124], [-10.168, 13.097, 13.378], [-6.608, 7.638, 13.146], [-8.314, 14.97, 13.387], [-1.138, 4.172, 13.487], [0.751, 5.974, 13.41], [-3.615, 4.32, 13.343], [0.341, 2.573, 15.149], [2.252, 4.47, 15.119], [-6.831, 13.557, 15.202], [-8.133, 9.251, 14.85], [-5.087, 6.141, 14.878], [-8.695, 11.684, 15.232], [-3.534, 10.804, 15.349], [-3.224, 8.277, 14.97], [-0.743, 7.495, 15.343], [-2.637, 5.587, 15.336], [-5.681, 8.602, 15.298], [-11.237, 12.092, 15.364], [-6.073, 11.159, 15.107], [-9.248, 14.113, 15.453], [-2.164, 3.049, 15.434], [-0.164, 5.078, 15.507], [-7.653, 12.599, 17.383], [1.321, 3.587, 17.392], [-1.709, 6.634, 17.462], [-4.648, 9.68, 17.332], [-2.143, 9.181, 17.02], [-5.08, 12.223, 17.035], [-8.177, 15.11, 17.554], [0.817, 6.129, 17.604], [-6.638, 7.658, 17.406], [-9.69, 10.611, 17.349], [-0.668, 1.57, 17.383], [-3.708, 4.619, 17.409], [-7.19, 10.105, 17.101], [-10.17, 13.086, 17.545], [-1.228, 4.114, 17.594], [-4.174, 7.144, 17.036], [-11.208, 12.129, 19.634], [-2.192, 3.104, 19.678], [-5.201, 6.124, 19.321], [-8.195, 9.122, 19.334], [-5.684, 8.644, 19.591], [-8.7, 11.628, 19.549], [0.307, 2.59, 19.485], [-2.7, 5.611, 19.611], [-6.174, 11.13, 19.357], [-9.207, 14.137, 19.622], [-0.185, 5.107, 19.663], [-3.204, 8.14, 19.35], [-6.693, 13.647, 19.557], [2.332, 4.612, 19.48], [-0.673, 7.631, 19.588], [-3.693, 10.624, 19.615], [1.326, 3.605, 21.656], [-1.691, 6.628, 21.708], [-4.689, 9.631, 21.716], [-7.687, 12.637, 21.691], [-5.175, 12.158, 21.456], [-8.197, 15.149, 21.779], [0.812, 6.109, 21.825], [-2.176, 9.131, 21.423], [-9.691, 10.638, 21.708], [-0.677, 1.602, 21.657], [-3.701, 4.607, 21.728], [-6.692, 7.629, 21.686], [-10.193, 13.141, 21.769], [-1.185, 4.115, 21.832], [-4.2, 7.104, 21.435], [-7.204, 10.135, 21.43]]}}], "notes_on_the_results": {"notes": ["at electron barriers under 0.28 eV the Fermi level is inside r²SCAN's own conduction band, whose electrons may hold the barrier up", "the search could add or remove atoms at the chemical potentials given, as if from a reservoir, and the interface energy includes what that gained; had the two crystals been their only source, with pure elements left over, the same cells would give 1.19 J/m², or less if those elements reacted in turn"]}, "run_times": ["structure search with the learned potential PET-MAD, 4 runs (138 to 219 atoms): 461 to 739 s each on 16 vCPUs (AMD EPYC, Intel Xeon).", "r²SCAN relaxation in our DFT code, 2 runs (138 to 164 atoms): 293 to 667 s each on 16 vCPUs (AMD EPYC, Intel Xeon).", "r²SCAN single point in our DFT code (138 atoms): 2,256 s on 16 vCPUs (Intel Xeon).", "r²SCAN single point in our DFT code, 3 runs (164 to 219 atoms): 186 to 325 s each on 60 vCPUs (AMD EPYC).", "r²SCAN relaxation in our DFT code, 2 runs (208 to 219 atoms): 697 to 1,045 s each on 60 vCPUs (AMD EPYC)."]}